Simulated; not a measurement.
{"formula": "MgIn2SnAs4", "space_group": "I-42m", "property": "point defect", "of": {"defect": "As vacancy"}, "method": {"name": "HSE06 supercell at one k-point, with the atoms held where r²SCAN+rVV10 left them after a search in PBEsol, and corrected for its size", "program": "VASP 6.6.1, with our DFT code for the band gap and the permittivities, our DFT code for the step to the valence-band top, and pydefect 0.10.1 for the correction", "known_error": "Seven anion vacancies' levels were 0.5 eV from measured ones on average. Any check of this hybrid's levels against measurement, here or in the notes, used r²SCAN's step from the supercell's highest filled level to the valence-band top. None was repeated with the hybrid's own step, which is used here. That step is calculated in our DFT code, and is taken to be the same in VASP."}, "notes": ["Charges from +3 to −3 were calculated, in a supercell of 48 atoms whose images lie 11.3 Å apart. There, at one mean-value k-point, away from Γ, VASP relaxed 20 defect structures with PBEsol, and then, with r²SCAN+rVV10, the best at each charge that the defect held. A relaxation stops, often at its first step in the second functional, once it is predicted to gain under 4 meV more in the first or 8 meV in the second, and that gain is counted. One that runs out of steps may have up to 50 meV left. The size correction (after Kumagai and Oba) uses a static permittivity of 13.5 to 13.7 by axis."], "caution": "Some of these results are doubtful; see the notes after them.", "structure": {"cell": {"a": 6.075, "c": 12.02}, "sites": [["Mg", "2a", 0, 0, 0], ["In", "4d", 0, 0.5, 0.25], ["Sn", "2b", 0, 0, 0.5], ["As", "8i", 0.2493, 0.2493, 0.1229]], "relaxed_in": "r²SCAN+rVV10", "starting_structure": "a calculated one, made by putting other elements into a structure from the Materials Project or the Crystallography Open Database and relaxing it with the learned potential PET-OMat"}, "values": {"host_band_gap_eV": 0.92, "stable_charges": [1, -1], "further_charges_may_be_stable": true, "transition_levels": [{"charges": "+1/-1", "above_valence_band_eV": 0.85, "below_conduction_band_eV": 0.06}]}, "ground_state": {"method": "r²SCAN+rVV10", "program": "our DFT code", "energy_above_hull_meV_per_atom": 0, "magnetic_order": "none"}, "notes_on_the_results": {"notes": ["VASP then ran HSE06 on five of the defect's structures and on the perfect cell, with the atoms held. Those are the states that were stable in r²SCAN or might become so, and the hybrid hasn't tested any other charge. The valence-band top is the perfect cell's highest level, moved by HSE06's own step from its k-point to the true top, and the gap of 0.9 eV is HSE06's by our DFT code. These values leave out spin–orbit coupling, which narrows the ground state's gap by 0.10 eV. The step from the perfect cell's highest filled level to the valence-band top is 0.19 eV, by two HSE06 runs in our DFT code on r²SCAN+rVV10's structures: the perfect supercell at its one k-point, and the crystal's own cell on a k-mesh. Having only one k-point shifts that level, usually downwards through the exact exchange, and counting the step from it cancels that error.", "As the Fermi level rises through the gap, the defect's charge goes from +1 to −1. (+1/−1) lies 0.85 eV above the valence-band top and 0.06 eV below the conduction-band bottom. It takes more than one electron at once, but there the charge 0 lies 0.06 eV higher by a hydrogen-like estimate, so near that a negative U isn't shown.", "Counting from the valence-band top, the study from r²SCAN+rVV10's energies, in the same gap, has (+1/−1) at 0.73 eV.", "At a charge of +1, its nearest Mg (at first 2.60 Å away) moves about 0.15 Å outwards, its nearest Sn (at first 2.61 Å away) moves about 0.55 Å inwards, and its 2 nearest In (at first 2.64 Å away) move about 0.25 Å outwards. At a charge of −1, its nearest Mg (at first 2.60 Å away) moves about 0.35 Å inwards, its nearest Sn (at first 2.61 Å away) moves about 0.35 Å inwards, and its 2 nearest In (at first 2.64 Å away) move about 0.35 Å inwards.", "The level (+1/−1) lies so near the conduction-band bottom that the charge −1 may not be stable.", "The remaining notes are on the crystal's structure and ground state.", "At its size, the gap in r²SCAN+rVV10 is typically 20 to 40% too narrow, by our tests, and can be under half the real one."]}, "run_times": {"this_property": ["Our DFT code, r²SCAN single point, 2 runs (8 atoms): 7 s (75 k-points) and 7 s (200 k-points) on 4 vCPUs.", "Our DFT code, r²SCAN single point with band energies, 3 runs (8 atoms): from 8 s (5×5×5 k-mesh, bands at 3 k-points) to 20 s (5×5×5 k-mesh, bands at 70 k-points) on 4 vCPUs, summing to 36 s.", "Our DFT code, HSE06 single point (8 atoms, 75 k-points): 20 s on 16 vCPUs (AMD EPYC).", "Our DFT code, r²SCAN DFPT Γ-point phonons, permittivity and Born charges with their ground state (8 atoms, 200 k-points, further k-points of its own for the field's response): 6 s on one H100 GPU.", "pydefect, finite-size charge corrections, 28 runs: 1 to 3 s each on 4 vCPUs, summing to 57 s.", "Our DFT code, HSE06 single point of the perfect supercell for the step to the valence-band top (48 atoms, 1 k-point): 12 s on 16 vCPUs (Intel Xeon).", "Our DFT code, HSE06 single point with band edges for the step to the valence-band top (8 atoms, 100 k-points): 10 s on 16 vCPUs (Intel Xeon).", "Its runs, timed or not, include those on the perfect crystal, and the semilocal search for the defect's structures."]}}